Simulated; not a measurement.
{"formula": "K2ZnSnF6", "space_group": "R-3", "property": "orbital make-up of the electronic states", "method": {"name": "r²SCAN, with Löwdin's projections of the states", "program": "our DFT code", "known_error": "In our tests on 61 crystals, our DFT code and VASP agreed within 0.05 eV on a centre and 1 point on a share nine times in ten, but another choice of orbitals often changes a share by 10 to 60% of itself, and typically moves a centre by 0.1 eV, or by 0.3 for an early metal's d and 0.7 for a metal's p."}, "notes": ["Our DFT code projects the states on free atoms' orbitals, made orthogonal by Löwdin's method, and our own script averages over energy, so counts and shares are approximate.", "A shell's centre is the mean energy of the middle 80% of its filled states, over all its element's atoms, and its marks are the means around their 10% and 90% points. Its count includes its share of the bonds, so a formally empty shell has one too.", "What a shell has below the lowest energy that is counted, as in the 2s bands of N, O and F, is left out, so its count can be short.", "In our tests against measurement (in arXiv:1505.05245 and arXiv:2007.11150), r²SCAN put the d states of Zn and Cd 1.6 to 3.2 eV too high.", "Energies are from the valence-band top, and states are counted down to −12 eV, or −17 for K 3p, Zn 3d and Sn 5s. A shell may have gaps between its marks, so its centre is a mean and needn't be a level. Weight in a distant band can pull a mark far out, and the centre too.", "The shares of the highest filled and the lowest empty state are means over any states that are degenerate with them. Those within 0.3 eV can differ, since a flatter band nearby can outweigh that state.", "The rest of the states lies in shells that aren't named, such as most elements' outer s, or in no orbital, as between the atoms. Most metals' empty p shells aren't projected on, so their neighbours' counts and shares take in part of that weight.", "These states are calculated without spin–orbit coupling, which would split Sn 5p.", "The remaining notes are on the crystal's structure and ground state.", "The gap of a halide in r²SCAN is typically 25 to 35% too narrow, by our tests."], "structure": {"cell": {"a": 6.179, "c": 14.51}, "sites": [["K", "6c", 0, 0, 0.2433], ["Zn", "3a", 0, 0, 0], ["Sn", "3b", 0, 0, 0.5], ["F", "18f", 0.0314, 0.4474, 0.747]], "relaxed_in": "r²SCAN", "starting_structure": "a calculated one from the Alexandria database"}, "values": {"filled_shells": {"K 3p": {"electrons_per_atom": 6.0, "centre_eV": -12.78, "lower_mark_eV": -12.8, "upper_mark_eV": -12.7}, "Zn 3d": {"electrons_per_atom": 10.0, "centre_eV": -4.76, "lower_mark_eV": -6.2, "upper_mark_eV": -2.8}, "Sn 5s": {"electrons_per_atom": 1.8, "centre_eV": -3.67, "lower_mark_eV": -7.7, "upper_mark_eV": -0.2}, "Sn 5p": {"electrons_per_atom": 0.7, "centre_eV": -5.09, "lower_mark_eV": -6.4, "upper_mark_eV": -3.3}, "F 2p": {"electrons_per_atom": 5.7, "centre_eV": -4.27, "lower_mark_eV": -6.1, "upper_mark_eV": -3.2}}, "shares_within_0.3_eV_of_the_valence_band_top_percent": {"F 2p": 47, "Sn 5s": 44, "Zn 3d": 5, "the rest": 4}, "shares_within_0.3_eV_of_the_conduction_band_bottom_percent": {"Sn 5p": 59, "F 2p": 8, "Sn 5s": 1, "the rest": 32}, "shares_of_the_highest_filled_state_percent": {"F 2p": 48, "Sn 5s": 42, "Zn 3d": 7, "the rest": 3}, "shares_of_the_lowest_empty_state_percent": {"Sn 5p": 58, "F 2p": 7, "the rest": 35}}, "ground_state": {"method": "r²SCAN", "program": "our DFT code", "energy_above_hull_meV_per_atom": 99, "magnetic_order": "none"}, "notes_on_the_results": {"notes": ["The highest energy at which K 3p holds most of the states is −12.73 eV, and the next band begins 4.70 eV above that."]}, "run_times": {"this_property": ["Our DFT code, r²SCAN single point with density of states (10 atoms, 5×5×5 k-mesh, 11×11×11 k-mesh for the density of states): 13 s on 16 vCPUs (Intel Xeon)."]}}